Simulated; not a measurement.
{"formula": "MgNbVO6", "space_group": "P4_2nm", "property": "band gap", "method": {"name": "HSE06, without phonons or spin–orbit coupling, but for the values that name the coupling", "program": "dft", "known_error": "In our tests on 25 oxides of early transition metals to which it gave 2 to 4 eV, HSE06 missed the measured gap, mostly an edge of absorption, by 0.4 eV on average, and was usually too wide."}, "structure": {"cell": {"a": 4.641, "c": 8.901}, "sites": [["Mg", "2a", 0, 0, 0], ["Nb", "2a", 0, 0, 0.3316], ["V", "2a", 0, 0, 0.6673], ["O", "4c", 0.1865, 0.1865, 0.5166], ["O", "4c", 0.198, 0.198, 0.824], ["O", "4c", 0.2104, 0.2104, 0.1809]], "relaxed_in": "r²SCAN", "starting_structure": "a calculated one from the Alexandria database"}, "values": {"band_gap_eV": 2.24, "gap_type": "direct", "valence_top_at": "Γ", "conduction_bottom_at": "Γ", "least_direct_gap_eV": 2.24, "band_gap_with_spin_orbit_eV": 2.24}, "ground_state": {"method": "r²SCAN", "program": "dft", "energy_above_hull_meV_per_atom": 101, "band_gap_eV": 1.33, "magnetic_order": "none"}, "notes_on_the_results": {"notes": ["Spin–orbit coupling doesn't change the gap in r²SCAN on this structure, and so is taken not to change HSE06's."]}, "run_times": {"this_property": ["HSE06 single point with band energies (18 atoms, 72 k-points, bands at 2 k-points): 26 s on 16 vCPUs (AMD EPYC).", "r²SCAN+SOC single point with band energies (18 atoms, 75 k-points, with a search for the band edges over many further k-points): 32 s on 16 vCPUs (AMD EPYC).", "Together these used 15 vCPU-minutes.", "Of these, the runs added for a study of the band edges with spin–orbit coupling (methods run: r²SCAN+SOC) used 8.5 vCPU-minutes.", "A calculation may also rest on runs that weren't added for it."]}}